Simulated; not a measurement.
{"formula": "Rb2Y2HfS6", "space_group": "C2/m", "property": "electric field gradients and quadrupole couplings", "method": {"name": "r²SCAN+rVV10", "program": "dft", "known_error": "In our tests on 74 crystals, 83 quadrupole couplings of various elements lay typically 10% from the measured ones, and within 25% four times in five, though small ones can be far off."}, "notes": ["The gradients are for atoms at rest. Vzz is the tensor's principal value of largest size. A coupling is the size of eQVzz/h, for the isotope's tabulated quadrupole moment Q (Stone, IAEA, INDC(NDS)-0833, 2021). A site's number counts its element's sites in the structure's order.", "Spin–orbit coupling is left out, which can move the gradients at and beside Hf. In our tests it moved some heavy elements' by next to nothing, and Bi's in Bi₂Se₃ by over half.", "The remaining notes are on the crystal's structure and ground state.", "The gap in r²SCAN+rVV10 is typically 20 to 30% too narrow, by our tests."], "structure": {"cell": {"a": 6.774, "b": 11.653, "c": 8.091, "beta": 106.72}, "sites": [["Rb", "4g", 0, 0.1709, 0], ["Y", "4h", 0, 0.3335, 0.5], ["Hf", "2c", 0, 0, 0.5], ["S", "4i", 0.2492, 0, 0.3134], ["S", "8j", 0.2223, 0.1573, 0.6877]], "relaxed_in": "r²SCAN+rVV10", "starting_structure": "a calculated one from the Alexandria database"}, "values": {"sites": {"Rb": {"Vzz_1e21_V_per_m2": -6.09, "asymmetry": 0.15, "Vzz_axis": "at 44° to its shortest bond (to S)", "isotope": "87Rb", "quadrupole_coupling_size_MHz": 19.7, "highest_NQR_line_MHz": 9.87}, "Y": {"Vzz_1e21_V_per_m2": 2.13, "asymmetry": 0.14}, "Hf": {"Vzz_1e21_V_per_m2": -1.61, "asymmetry": 0.05, "isotope": "177Hf", "quadrupole_coupling_size_MHz": 131, "highest_NQR_line_MHz": 28.1}, "S1": {"Vzz_1e21_V_per_m2": 1.2, "asymmetry": 0.08, "isotope": "33S", "quadrupole_coupling_size_MHz": 2.01, "highest_NQR_line_MHz": 1.01}, "S2": {"Vzz_1e21_V_per_m2": 1.4, "asymmetry": 0.14, "isotope": "33S", "quadrupole_coupling_size_MHz": 2.35, "highest_NQR_line_MHz": 1.18}}}, "ground_state": {"method": "r²SCAN+rVV10", "program": "dft", "energy_above_hull_meV_per_atom": 0, "magnetic_order": "none"}, "run_times": {"this_property": ["r²SCAN+rVV10 single point with electric field gradients (11 atoms, 180 k-points): 15 s on 16 vCPUs (Intel Xeon)."]}}